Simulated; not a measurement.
{"material": "amorphous Ti₉₀Zn₁₀ oxide", "family": "optical oxide films and glasses", "design": {"base": "Ti", "second": "Zn", "second_percent": 10, "third": null, "third_percent": 0, "fourth": null, "fourth_percent": 0}, "nominal_atomic_percent": {"O": 65.52, "Ti": 31.03, "Zn": 3.45}, "method": "One cell of this glass, which learned potentials quenched from the melt and DFT then relaxed. One cell's values scatter about the glass's. Springs kept the hot anions from pairing. So fast a quench leaves more disorder than a real glass has, and the composition may really crystallise or unmix. VASP then calculated the cells in r²SCAN+rVV10 at one k-point, without spin. A cell counts as relaxed if no force is over 0.15 eV/Å. A learned potential proposes how the ions follow a strain or a field, and directions in which it slides are pinned. That can leave one cell's modulus a fifth too high. The moduli are Voigt's averages, an upper bound. Neighbours are counted within 1.32 times the cation's usual distance to its three nearest anions, and their means are over the cations. The mean bond length averages each kind of bond's median. The formation energy is from the elements' crystals and molecules, whose runs had their own cutoff and k-meshes, with no correction. The electrons' responses are plain r²SCAN's. The spectrum is of independent electrons on a finer mesh, with the empty bands raised by HSE06's shift. Tauc's line is fitted where α is 30,000 to 200,000 per cm, and no gap is given where it ends well below the cells' lowest transitions. The index is at 633 nm, from ε∞ in a finite field, with that spectrum's dispersion.", "check_against_measurements": {"summary": "Against measurements on dense films and bulk glasses of oxides and oxynitrides, this method's mean error, and its root-mean-square error in a change, were: density 1% low and 5% (45 cases); Young's modulus 18% low and 21% (29 cases); index 1% high and 3% (34 cases); dielectric constant κ 3% low and 37% (76 cases); Tauc gap 13% low and 23% (31 cases, and 1 with no value). Over amorphous materials of all sorts, they were 1% high and 2% for 50 bond lengths, and 1% high and 13% for 53 coordination numbers. No formation energy or thermal conductivity was compared.", "properties": {"density": {"bar": "met", "least_change_taken_as_resolved": "12%"}, "Young's modulus": {"bar": "missed, with an error in a change of 21% (23% among films), against a bar of 11% and 64% for predicting no change", "least_change_taken_as_resolved": "26%"}, "refractive index": {"bar": "missed, with an error in a change of 4.1% among films, against a bar of 3.5% and 19% for predicting no change", "least_change_taken_as_resolved": "7%"}, "dielectric constant κ": {"bar": "missed, with an error in a change of 37% (45% among films), against a bar of 15% and 90% for predicting no change", "least_change_taken_as_resolved": "57%"}, "Tauc gap": {"bar": "missed, with an error in a change of 23%, against a bar of 9% and 39% for predicting no change", "least_change_taken_as_resolved": "26%"}, "mean bond length": {"bar": "missed, with an error in a change of 2.7% among films, against a bar of 2% and 22% for predicting no change", "least_change_taken_as_resolved": "4%"}, "mean coordination number": {"bar": "missed, with an error in a change of 13% (15% among films), against a bar of 10% and 69% for predicting no change", "least_change_taken_as_resolved": "17%"}}}, "atoms_in_the_cell": {"O": 65, "Ti": 31, "Zn": 3}, "density_g_per_cm3": 4.132, "youngs_modulus_gpa": 128.889, "mean_coordination": 5.765, "mean_bond_length_angstrom": 1.938, "formation_energy_ev_per_atom": -3.195, "static_dielectric_constant": 29.098, "refractive_index": 2.438, "tauc_gap_ev": 4.124, "bulk_modulus_gpa": 99.835, "shear_modulus_gpa": 50.158, "electronic_dielectric_constant": 5.586, "hse06_gap_between_levels_at_gamma_ev": 4.205, "failures": [], "structure_from_the_learned_potential": {"cubic_cell_side_angstrom": 10.315, "positions_angstrom": {"O": [[8.277, 1.544, 1.026], [9.087, 0.848, 3.368], [3.083, 1.825, 8.456], [0.086, 8.027, 10.211], [7.036, 8.633, 4.028], [4.981, 3.374, 1.959], [9.701, 4.451, 7.335], [7.723, 7.526, 10.107], [7.509, 6.732, 5.43], [0.13, 1.304, 8.964], [1.025, 3.546, 8.707], [9.043, 7.922, 2.401], [9.149, 2.278, 5.869], [9.342, 5.709, 4.131], [5.995, 8.632, 6.848], [4.184, 9.475, 0.337], [0.093, 6.619, 6.867], [2.657, 4.388, 6.908], [3.924, 9.74, 7.645], [0.512, 5.72, 1.698], [2.515, 5.272, 3.103], [7.903, 5.851, 1.828], [7.349, 4.27, 6.034], [5.845, 8.039, 1.762], [4.893, 10.03, 4.875], [3.587, 2.113, 3.552], [5.004, 1.895, 0.016], [2.549, 7.304, 7.105], [1.255, 3.795, 4.847], [0.653, 9.349, 7.581], [3.521, 1.406, 6.081], [7.499, 3.348, 2.713], [2.971, 7.586, 1.192], [4.939, 5.596, 0.755], [2.735, 1.249, 1.044], [4.948, 6.318, 6.388], [4.722, 3.878, 5.426], [1.699, 5.911, 9.292], [6.807, 4.017, 0.096], [4.773, 4.035, 8.481], [9.604, 8.797, 5.221], [8.181, 2.587, 8.335], [5.72, 1.969, 7.176], [2.088, 10.18, 9.447], [0.444, 0.137, 0.995], [5.171, 7.547, 9.027], [2.784, 3.756, 0.202], [3.638, 10.059, 2.725], [1.458, 8.744, 2.635], [2.176, 9.59, 5.657], [5.959, 0.545, 2.372], [8.545, 9.817, 9.183], [1.285, 0.927, 3.87], [6.677, 1.919, 4.608], [7.395, 0.222, 6.328], [8.336, 7.915, 7.425], [1.042, 1.673, 6.541], [9.458, 5.174, 10.035], [6.163, 5.676, 3.549], [6.094, 10.25, 8.926], [4.104, 7.684, 3.781], [1.353, 7.042, 4.532], [10.119, 3.179, 3.049], [0.501, 2.903, 0.707], [7.457, 5.655, 8.152]], "Ti": [[1.049, 4.736, 0.198], [7.86, 8.819, 5.792], [5.416, 0.172, 6.569], [1.279, 5.278, 7.659], [4.383, 1.58, 1.936], [9.921, 1.617, 1.707], [3.089, 0.538, 4.455], [9.181, 6.945, 0.764], [7.951, 6.799, 3.444], [5.942, 5.267, 5.34], [7.389, 1.556, 2.963], [4.36, 7.678, 7.37], [4.603, 3.872, 10.269], [10.074, 2.547, 7.622], [5.35, 8.992, 3.257], [2.111, 0.284, 7.306], [6.484, 4.581, 1.97], [1.104, 8.009, 6.054], [8.598, 5.953, 6.753], [0.292, 2.216, 4.645], [4.705, 7.408, 0.538], [1.735, 1.945, 9.866], [3.987, 3.151, 7.091], [0.056, 9.614, 9.338], [7.305, 2.375, 6.196], [7.161, 8.533, 8.726], [4.324, 0.39, 9.392], [2.555, 7.131, 3.077], [0.497, 4.898, 3.47], [8.065, 4.335, 9.179], [2.346, 9.577, 1.251]], "Zn": [[3.259, 3.904, 4.171], [10.081, 9.338, 3.385], [7.504, 1.18, 9.578]]}}, "structure_relaxed_by_dft": {"cubic_cell_side_angstrom": 10.301, "positions_angstrom": {"O": [[8.231, 1.559, 1.028], [9.067, 0.868, 3.362], [3.058, 1.806, 8.474], [0.106, 8.003, 10.233], [7.007, 8.631, 4.036], [4.97, 3.361, 1.977], [9.783, 4.438, 7.167], [7.722, 7.503, 10.094], [7.439, 6.742, 5.449], [0.32, 1.224, 8.768], [0.99, 3.57, 8.713], [9.017, 7.905, 2.425], [9.145, 2.242, 5.842], [9.276, 5.702, 4.223], [5.933, 8.633, 6.816], [4.236, 9.509, 0.415], [0.099, 6.648, 6.878], [2.656, 4.361, 6.896], [3.874, 9.738, 7.647], [0.489, 5.734, 1.708], [2.531, 5.273, 3.034], [7.893, 5.828, 1.848], [7.359, 4.231, 5.974], [5.862, 7.994, 1.787], [4.86, 10.023, 4.864], [3.608, 2.102, 3.563], [4.972, 1.89, 0.04], [2.555, 7.271, 7.023], [1.28, 3.832, 4.806], [0.702, 9.279, 7.587], [3.548, 1.387, 6.109], [7.491, 3.346, 2.757], [2.968, 7.592, 1.167], [4.92, 5.588, 0.768], [2.705, 1.256, 1.094], [4.976, 6.244, 6.508], [4.718, 3.864, 5.421], [1.711, 5.912, 9.28], [6.779, 4.009, 0.114], [4.745, 4.014, 8.491], [9.575, 8.778, 5.223], [8.266, 2.598, 8.359], [5.73, 1.985, 7.186], [2.136, 10.096, 9.507], [0.423, 0.215, 0.909], [5.176, 7.565, 9.035], [2.761, 3.721, 0.227], [3.611, 10.037, 2.75], [1.418, 8.75, 2.593], [2.133, 9.603, 5.627], [5.943, 0.502, 2.369], [8.551, 9.828, 9.208], [1.271, 0.958, 3.807], [6.628, 1.874, 4.598], [7.368, 0.222, 6.348], [8.301, 7.916, 7.425], [1.094, 1.722, 6.441], [9.46, 5.195, 10.016], [6.131, 5.668, 3.564], [6.074, 10.241, 8.891], [4.067, 7.668, 3.794], [1.293, 6.983, 4.472], [10.106, 3.234, 3.026], [0.435, 2.901, 0.655], [7.522, 5.582, 8.091]], "Ti": [[1.08, 4.738, 0.204], [7.824, 8.816, 5.794], [5.359, 0.192, 6.558], [1.296, 5.283, 7.63], [4.382, 1.543, 1.935], [9.881, 1.648, 1.705], [3.071, 0.539, 4.448], [9.173, 6.919, 0.795], [7.918, 6.792, 3.47], [5.944, 5.255, 5.359], [7.357, 1.546, 2.95], [4.364, 7.658, 7.365], [4.597, 3.863, 10.27], [10.104, 2.575, 7.549], [5.323, 8.971, 3.251], [2.05, 0.34, 7.33], [6.465, 4.57, 2.006], [1.116, 8.005, 6.022], [8.633, 5.923, 6.672], [0.288, 2.244, 4.587], [4.715, 7.396, 0.553], [1.718, 1.933, 9.901], [3.987, 3.124, 7.075], [0.066, 9.559, 9.333], [7.293, 2.348, 6.16], [7.166, 8.523, 8.73], [4.304, 0.362, 9.383], [2.531, 7.126, 3.045], [0.5, 4.966, 3.508], [8.068, 4.319, 9.213], [2.344, 9.568, 1.224]], "Zn": [[3.292, 3.916, 4.107], [10.052, 9.336, 3.395], [7.482, 1.186, 9.553]]}}, "run_times": ["melt and quench on the learned potential PET-MAD-S 1.6 (with VASP's single points, to correct its pressure), 6 runs (99 to 101 atoms): 4,748 to 8,318 s each on 4 vCPUs (AMD EPYC, Intel Xeon).", "r²SCAN+rVV10 relaxation in VASP, 6 runs (99 to 101 atoms): 800 to 12,471 s each on 16 vCPUs (AMD EPYC, Intel Xeon).", "r²SCAN response to a field in VASP, 4 runs (99 to 101 atoms): 2,004 to 3,606 s each on 16 vCPUs (AMD EPYC).", "r²SCAN+rVV10 force constants in VASP, 4 runs (99 to 101 atoms): 1,151 to 6,440 s each on 16 vCPUs (AMD EPYC, Intel Xeon).", "r²SCAN+rVV10 elastic constants in VASP, 6 runs (99 to 101 atoms): 4,245 to 6,514 s each on 16 vCPUs (AMD EPYC).", "HSE06 levels in VASP, 4 runs (99 to 101 atoms): 277 to 490 s each on 16 vCPUs (AMD EPYC).", "r²SCAN optical spectrum in VASP, 4 runs (99 to 101 atoms): 403 to 1,408 s each on 16 vCPUs (AMD EPYC, Intel Xeon)."]}